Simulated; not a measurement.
{"formula": "PbP2O7", "space_group": "P2_1", "property": "effective masses", "method": {"name": "r²SCAN without spin–orbit coupling or phonons, as the bare bands' conductivity masses, averaged over each edge's carriers at 300 K", "program": "The DFT code and BoltzTraP2 26.3.1", "known_error": "We have no test on bands as narrow as its holes', whose masses depend strongly on the functional, and whose real carriers often hop as small polarons, while in our tests the electrons' masses of 12 semiconductors were 8% off HSE06's."}, "notes": ["A carrier's mass is the harmonic mean over directions.", "The distance to the next band is the least at one k-point, among the states within 0.1 eV of the edge.", "Spin–orbit coupling on its heavy atoms can change the masses markedly.", "Coordinates of k are in the reciprocal axes of the conventional cell.", "The remaining notes are on the crystal's structure and ground state.", "The gap in r²SCAN is typically 20 to 30% too narrow, by our tests."], "values": {"electron_mass_mₑ": 0.69, "electron_masses_by_direction_mₑ": {"at 21° from the normal to the bc plane": 0.54, "along b": 0.58, "at 6° from [10−1]": 1.3}, "electron_density_of_states_mass_mₑ": 0.71, "effective_density_of_conduction_states_at_300_K_per_cm3": 1.5e+19, "conduction_bottom_at": "Γ", "distance_to_the_next_conduction_band_eV": 1.29, "hole_mass_mₑ": 8.2, "hole_masses_by_direction_mₑ": {"at 8° from the normal to the bc plane": 5.3, "along b": 9.4, "at 8° from c": 14}, "hole_density_of_states_mass_mₑ": 9.4, "effective_density_of_valence_states_at_300_K_per_cm3": 7.2e+20, "valence_top_at": "near k = (0.09, 0, −0.27)", "distance_to_the_next_valence_band_eV": 0.0}, "structure": {"cell": {"a": 4.979, "b": 8.343, "c": 7.301, "beta": 110.88}, "sites": [["Pb", "2a", 0.0096, 0, 0.2239], ["P", "2a", 0.3905, 0.8166, 0.985], ["P", "2a", 0.3877, 0.7278, 0.5961], ["O", "2a", 0.2191, 0.5737, 0.5892], ["O", "2a", 0.2565, 0.6568, 0.0038], ["O", "2a", 0.2424, 0.9616, 0.0319], ["O", "2a", 0.2919, 0.196, 0.3525], ["O", "2a", 0.2875, 0.3105, 0.8976], ["O", "2a", 0.2822, 0.8226, 0.4077], ["O", "2a", 0.3484, 0.8437, 0.7591]], "relaxed_in": "r²SCAN", "starting_structure": "a calculated one from the Open Quantum Materials Database"}, "ground_state": {"method": "r²SCAN", "program": "dft", "energy_above_hull_meV_per_atom": 35, "magnetic_order": "none"}, "run_times": {"this_property": ["r²SCAN single point with band energies, 5 runs (20 atoms, 40 k-points): from 15 s (bands at 65 k-points) to 58 s (bands at 320 k-points) on 16 vCPUs (Intel Xeon), summing to 2.8 min.", "r²SCAN single point with band energies (20 atoms, 40 k-points, bands at 1 k-point): 15 s on 4 vCPUs (Intel Xeon).", "BoltzTraP2, band interpolation and Boltzmann transport (20 atoms, 7 bands, 567 irreducible k-points): 4 s on 4 vCPUs (AMD EPYC).", "Together these used 46 vCPU-minutes."]}}